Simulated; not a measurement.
{"formula": "MnHPO3", "space_group": "P2_1/c", "property": "altermagnetism and spin splitting", "method": {"name": "r²SCAN+U (U = 1.7 eV on Mn)", "program": "dft", "known_error": "Its classing of a given order agreed with a second analysis for all 137 antiferromagnets in our tests, and r²SCAN overstated the largest splitting by 40% in the one metal that we set against photoemission (Yang et al., arXiv:2405.12575)."}, "notes": ["In the calculated order, spins are parallel out to 3.37 Å, and opposed in all of the Mn1–Mn2 pairs at 3.46 Å and in all at 4.58 Å. An element's sites are numbered as they come in the structure. The real crystal's pattern can be another.", "The remaining notes are on the crystal's structure and ground state.", "In our tests on oxides of divalent Mn or Ni, the gap in r²SCAN with a U was mostly too narrow, by up to 1.8 eV.", "r²SCAN+U can choose the wrong magnetic order, or give one to a crystal that really has none."], "structure": {"cell": {"a": 8.078, "b": 8.226, "c": 10.428, "beta": 124.89}, "sites": [["Mn", "4e", 0.027, 0.2083, 0.0127], ["Mn", "4e", 0.3219, 0.134, 0.8759], ["H", "4e", 0.2709, 0.5806, 0.877], ["H", "4e", 0.4007, 0.5062, 0.1449], ["P", "4e", 0.0919, 0.0074, 0.314], ["P", "4e", 0.4479, 0.6477, 0.2341], ["O", "4e", 0.0153, 0.5134, 0.3645], ["O", "4e", 0.0437, 0.084, 0.6518], ["O", "4e", 0.1493, 0.1746, 0.3934], ["O", "4e", 0.2833, 0.7288, 0.6411], ["O", "4e", 0.3483, 0.2081, 0.2273], ["O", "4e", 0.4687, 0.5917, 0.3838]], "relaxed_in": "r²SCAN+U (U = 1.7 eV on Mn)", "starting_structure": "a measured one from the Crystallography Open Database"}, "values": {"is_altermagnet": true, "largest_spin_moment_within_a_sphere_μB": 4.2, "wave_type": "d", "mean_splitting_in_the_top_1_eV_of_filled_states_eV": 0.009, "mean_splitting_in_the_bottom_1_eV_of_empty_states_eV": 0.015, "largest_splitting_in_those_filled_states_eV": 0.064, "is_clearly_below_other_sorts_of_order": true, "best_other_order_less_best_altermagnet_meV_per_magnetic_atom": 1.3}, "ground_state": {"method": "r²SCAN+U", "program": "dft", "energy_above_hull_meV_per_atom": 0, "magnetic_order": "antiferromagnetic"}, "notes_on_the_results": {"notes": ["It is an altermagnet, of d-wave type. No translation or inversion takes one spin's atoms to the other's, but a twofold screw rotation does. So the two spins' bands are split, with a sign that changes across two surfaces through Γ. Of the orders that were searched, the best that isn't an altermagnet lies 1.3 meV per Mn higher. An order that alternates from cell to cell is no altermagnet. For each of the 7 distinct ways to double the cell, the one that is most like this order was also run, with no atom moved from this order's own relaxed structure. The lowest of those, which alternates across the (011) planes, lies 1.7 meV per Mn higher. The energy that is given for the best other order counts the lowest of the doubled cells too.", "The splittings leave out spin–orbit coupling, and are between each band and the same band of the other spin at its k-point. A mean splitting is over a mesh of 251 k-points that is skewed to keep off the planes where symmetry allows no splitting. The largest splitting found in the top 1 eV of the filled states is 0.064 eV, between −0.68 and −0.62 eV from the valence top, at a point near k = (0.06, 0.21, −0.25). Bands are paired in order of energy, which understates a splitting where they cross. Here k is in the reciprocal axes of the conventional cell."]}, "run_times": {"this_property": ["r²SCAN+U single point with band energies (48 atoms, 72 k-points, bands at 125 k-points, spin-polarised): 3.5 min on 16 vCPUs (Intel Xeon).", "r²SCAN+U single point, 8 runs (spin-polarised): from 77 s to 4.0 min (both of those: 96 atoms, 24 k-points) on 16 vCPUs, summing to 21 min.", "Together these used 6.6 vCPU-hours."]}}